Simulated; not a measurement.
{"formula": "VGe2", "space_group": "I4/mmm", "property": "relaxed structure and formation energy", "method": {"name": "r²SCAN", "program": "dft", "known_error": "On alloys and other crystals with few anions or none in our tests, it missed measured formation enthalpies by 0.05 eV per atom and volumes by 1.5% on average. Its competing phases and elements may have used any of our builds. Put on one zero, their energies agreed within 0.13 meV per atom in nine of ten, but about one magnetic run in fifty ended in another state."}, "notes": ["A learned potential took the relaxation's first steps, and DFT finished it. No distortion of lower symmetry was looked for, except any that an order of spins or orbitals brings, so the crystal may be unstable against one.", "The hull is built from a list of measured and predicted phases of these elements, in the same method. Most of those were relaxed by a learned potential and then loosely by DFT, which in a few left the potential's cell as it was.", "In our tests the cohesive energies of 22 transition metals missed by 0.4 eV per atom on average, and a compound carries its elements' errors in proportion.", "The states at the Fermi level are averaged over about 0.1 eV.", "The formation energy is relative to bcc V and diamond Ge."], "structure": {"cell": {"a": 3.259, "c": 8.178}, "sites": [["V", "2a", 0, 0, 0], ["Ge", "4e", 0, 0, 0.3392]], "relaxed_in": "r²SCAN", "before_relaxation": {"source": "a calculated one from the Alexandria database", "space_group": "I4/mmm", "cell": {"a": 3.28, "c": 8.269}, "sites": [["V", "2a", 0, 0, 0], ["Ge", "4e", 0, 0, 0.3393]]}}, "values": {"formation_energy_eV_per_atom": -0.08, "energy_above_hull_meV_per_atom": 144, "cohesive_energy_eV_per_atom": 4.22, "band_gap_eV": 0.0, "states_at_fermi_level_per_eV_per_atom": 0.4, "unenhanced_sommerfeld_coefficient_mJ_per_K2_per_mol_of_atoms": 0.95, "density_g_per_cm3": 7.5, "volume_Å3_per_atom": 14.48, "magnetic_order": "none", "dimensions_of_bonding": 3, "is_polar": false, "nearest_neighbours_Å": {"Ge–Ge": 2.63, "V–Ge": 2.65}, "neighbours": {"V": "10 Ge (8 at 2.65 and 2 at 2.77 Å) and 4 V at 3.26 Å", "Ge": "5 Ge (1 at 2.63 and 4 at 2.73 Å) and 5 V (4 at 2.65 and 1 at 2.77 Å)"}, "lowest_mixture_of_other_formulas": [{"formula": "V5Ge3", "space_group": "I4/mcm", "share_of_atoms": 0.533, "formation_energy_eV_per_atom": -0.422, "structure_is_from": "the Materials Project"}, {"formula": "Ge", "share_of_atoms": 0.467}], "energy_above_that_mixture_meV_per_atom": 144}, "notes_on_the_results": {"notes": ["Another structure of this formula, one from the Materials Project in space group P6_222, lies 50 meV per atom below the crystal. That structure has a formation energy of −0.130 eV per atom and 14.4 Å³ per atom, and is listed with 9 atoms in its primitive cell. On its own mesh of k-points, that structure's gap is zero in r²SCAN.", "No lower state came from starting with parallel or opposed spins."]}, "run_times": {"relaxation_and_ground_state": ["The learned potential PET-OMat, first guess at the structure, which DFT may not use (3 atoms): 12 s on 4 vCPUs (AMD EPYC).", "r²SCAN single point, 9 runs: from 5 s (3 atoms, 200 k-points, spin-polarised) to 17 s (6 atoms, 512 k-points, spin-polarised, light settings) on 4 vCPUs (AMD EPYC), summing to 69 s.", "r²SCAN relaxation (3 atoms, 864 k-points, 5 steps): 9 s on 4 vCPUs (AMD EPYC).", "r²SCAN relaxation (3 atoms, 4,800 k-points, 4 steps): 7 s on 16 vCPUs (Intel Xeon).", "r²SCAN single point with band energies (3 atoms, 972 k-points, bands at 387 k-points): 8 s on 4 vCPUs (AMD EPYC).", "Together these used 8.4 vCPU-minutes."]}}